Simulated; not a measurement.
{"formula": "ScCuGe", "space_group": "P6_3mc", "property": "electric field gradients and quadrupole couplings", "method": {"name": "r²SCAN", "program": "dft", "known_error": "In our tests on 74 crystals, 83 quadrupole couplings of various elements lay typically 10% from the measured ones, and within 25% four times in five, though small ones can be far off."}, "notes": ["The gradients are for atoms at rest. Vzz is the tensor's principal value of largest size. A coupling is the size of eQVzz/h, for the isotope's tabulated quadrupole moment Q (Stone, IAEA, INDC(NDS)-0833, 2021)."], "caution": "Some of these results are doubtful; see the notes after them.", "structure": {"cell": {"a": 4.134, "c": 6.603}, "sites": [["Sc", "2a", 0, 0, 0], ["Cu", "2b", "1/3", "2/3", 0.1903], ["Ge", "2b", "1/3", "2/3", 0.7824]], "relaxed_in": "r²SCAN", "starting_structure": "a calculated one from the Alexandria database"}, "values": {"sites": {"Sc": {"Vzz_1e21_V_per_m2": -0.77, "asymmetry": 0.0, "isotope": "45Sc", "quadrupole_coupling_size_MHz": 4.12, "highest_NQR_line_MHz": 0.882}, "Cu": {"Vzz_1e21_V_per_m2": 0.43, "asymmetry": 0.0, "Vzz_axis": "along c (towards a neighbouring Ge)", "isotope": "63Cu", "quadrupole_coupling_size_MHz": 2.28, "highest_NQR_line_MHz": 1.14}, "Ge": {"Vzz_1e21_V_per_m2": 5.21, "asymmetry": 0.0, "isotope": "73Ge", "quadrupole_coupling_size_MHz": 24.7, "highest_NQR_line_MHz": 4.12}}}, "ground_state": {"method": "r²SCAN", "program": "dft", "energy_above_hull_meV_per_atom": 0, "magnetic_order": "none"}, "notes_on_the_results": {"notes": ["By Löwdin's projections, Cu's d orbitals hold 9.69 electrons, and dxy + dx²−y² − (dxz + dyz)/2 − dz² is −0.05, with z along the axis of Vzz. These counts move charge from anions to cations, so they compare only between sites with like neighbours, and to about 0.03 electron. A positive imbalance makes Vzz more positive, but uneven p orbitals, which aren't counted, often outweigh it.", "At Sc and Ge, a coarser mesh of k-points may change the gradient by up to a quarter, or by 0.04 × 10²¹ V/m² where it is small."]}, "run_times": {"this_property": ["r²SCAN single point with electric field gradients (6 atoms, 5,200 k-points): 18 s on 16 vCPUs (Intel Xeon).", "r²SCAN single point with electric field gradients (6 atoms, 2,250 k-points): 44 s on 4 vCPUs (Intel Xeon).", "r²SCAN single point (6 atoms, 1,152 k-points): 40 s on 4 vCPUs (Intel Xeon).", "Together these used 10 vCPU-minutes."]}}